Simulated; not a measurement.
{"formula": "CsAgNiF5", "space_group": "Imma", "property": "magnetic ordering temperature, exchange couplings and magnons", "method": {"name": "r²SCAN+U (U = 2.4 eV on Ni) fit to collinear orders' energies, with a classical Monte Carlo", "program": "The DFT code and UppASD 6.0.2", "known_error": "On oxides and fluorides with a U it was mostly too low, and came within a quarter of the measured ordering temperature for 7 of 9 in our first test but only 1 of 11 in a second, where it gave 0.1 to 2 times the measured one, and it was far too high for a ferromagnetic iodide."}, "notes": ["In a ferrimagnet the Curie–Weiss temperature describes only the susceptibility far above the transition, and says little about the transition itself.", "The Curie–Weiss temperature is much rougher than an ordering temperature, and can have the wrong sign where couplings compete.", "A coupling's neighbours are the number of such pairs that an atom of its first site has, on average.", "With a U the couplings and magnons may still be too strong. Classical spins order too low, which can hide that in the temperature.", "The remaining notes are on the crystal's structure and ground state.", "r²SCAN+U can choose the wrong magnetic order, or give one to a crystal that really has none."], "caution": "Some of these results are doubtful; see the notes after them.", "structure": {"cell": {"a": 6.364, "b": 7.657, "c": 10.99}, "sites": [["Cs", "4e", 0, 0.25, 0.6133], ["Ag", "4c", 0.25, 0.25, 0.25], ["Ni", "4a", 0, 0, 0], ["F", "4e", 0, 0.25, 0.9389], ["F", "16j", 0.2261, 0.0597, 0.1177]], "relaxed_in": "r²SCAN+U (U = 2.4 eV on Ni)", "starting_structure": "a calculated one from the Open Quantum Materials Database"}, "values": {"curie_temperature_K": 120, "mean_field_temperature_K": 202, "curie_weiss_temperature_K": -217, "model_keeps_the_order": true, "magnon_bandwidth_meV": 107, "spin_wave_stiffness_meV_Å2": 405, "exchange_stiffness_pJ_per_m": 1.2, "mean_spins_with_what_they_induce_μB": {"Ag": 1.0, "Ni": 2.0}, "chief_couplings": [{"pair": "Ag–Ag", "distance_Å": 3.18, "neighbours": 2, "spins": "parallel", "J_meV": -1.2}, {"pair": "Ag–Ag", "distance_Å": 6.7, "neighbours": 4, "spins": "parallel", "J_meV": -1.0}, {"pair": "Ag–Ag", "distance_Å": 7.41, "neighbours": 4, "spins": "parallel", "J_meV": -1.0}, {"pair": "Ag–Ag", "distance_Å": 7.41, "neighbours": 4, "spins": "parallel", "J_meV": 0.7}, {"pair": "Ag–Ni", "distance_Å": 3.71, "neighbours": 4, "spins": "opposed", "J_meV": -14.6}, {"pair": "Ag–Ni", "distance_Å": 6.56, "neighbours": 4, "spins": "opposed", "J_meV": -0.45}, {"pair": "Ni–Ni", "distance_Å": 3.83, "neighbours": 2, "spins": "parallel", "J_meV": -3.2}, {"pair": "Ni–Ni", "distance_Å": 6.35, "neighbours": 4, "spins": "parallel", "J_meV": -0.5}]}, "ground_state": {"method": "r²SCAN+U", "program": "dft", "energy_above_hull_meV_per_atom": 34, "magnetic_order": "ferrimagnetic"}, "notes_on_the_results": {"notes": ["Those differ slightly, which adds to the error of any difference between the runs, and can by itself fail a check.", "The couplings are from the energies of collinear orders, with the relaxed crystal held. 23 runs were made, in cells of up to 32 atoms, of which 2 are left out, for moments that changed their sizes or directions. The k-meshes have 36 to 72 points.", "They are fitted to E = −Σ J e·e over pairs of unit vectors, so a positive J favours parallel spins. There are 14 couplings, out to 7.4 Å, which take in those of longer bonds. Of the couplings, 6 are too small to tell from none, and taken as none. The fit misses the energies by 0.24 meV per spin, where those energies span 60 meV per spin. Divalent silver is like divalent copper, for which KCuF₃ came out over four times too warm, and it has hardly been tested here.", "All of one atom's couplings add up to: Ag +52.9, Ni +51.6 meV. In such a sum each counts as positive where it favours this order. In the model, parallel spins lie 60 meV per spin above this order, with the structure held.", "In the model this order is stable against every small turn, so no spiral, canting or other order lies lower.", "The magnons are from linear spin-wave theory without anisotropy. Their stiffness is the geometric mean of three principal values that run from 250 to 700 meV Å².", "With the same couplings, quantum spins that all had one S would have mean-field and Curie–Weiss temperatures (S + 1)/S times as large as these classical ones. But the model's moments differ in size, and if the real spins do too, no such factor holds.", "The remaining notes are on the crystal's structure and ground state.", "The crystal has moments on Ag, which has no U, and in our tests on such compounds the gap in r²SCAN+U was typically a third of HSE06's."]}, "run_times": {"this_property": ["r²SCAN+U single point, 2 runs (16 atoms, 72 k-points, spin-polarised): 21 to 23 s each on 4 vCPUs (Intel Xeon).", "r²SCAN+U single point, 19 runs (spin-polarised): from 20 s (16 atoms, 72 k-points) to 2.0 min (32 atoms, 48 k-points) on 16 vCPUs, summing to 16 min.", "r²SCAN+U single point, 2 runs (32 atoms, 48 k-points, spin-polarised): 73 s to 2.0 min each on 16 vCPUs (Intel Xeon).", "UppASD, classical Heisenberg Monte Carlo temperature scan with the model's ground state and spin waves (4 spins and 36 couplings per cell, supercells of some thousands of spins): 24 s on 16 vCPUs (AMD EPYC).", "Together these used 5.4 vCPU-hours."]}}